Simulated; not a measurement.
{"formula": "La3Pd4Ga4", "space_group": "Immm", "property": "Bader charges", "method": {"name": "r²SCAN, with Bader's analysis of the density", "program": "our DFT code", "known_error": "In our tests on over 100 crystals, our DFT code's and VASP's mean charges of an element differed by 0.01 e in the median, and by about 0.3 e at most, in perchlorates, where our DFT code's match a calculation with all the electrons."}, "notes": ["Sites are numbered by element in the order of the structure's list, and are given only where an element's atoms differ by 0.05 e or more.", "A Bader charge is not an oxidation state: in a salt it's usually smaller, and in an alloy it also counts how the atoms share the space.", "Our own script averages the atoms' charges, and gives any maximum of the density on a bond between two like atoms of a non-metal or metalloid to those atoms.", "Electrons between the atoms, as in an electride, count as an atom's unless the density has a maximum there."], "structure": {"cell": {"a": 4.113, "b": 4.434, "c": 25.969}, "sites": [["La", "2a", 0, 0, 0], ["La", "4j", 0.5, 0, 0.3534], ["Pd", "4i", 0, 0, 0.2522], ["Pd", "4j", 0.5, 0, 0.099], ["Ga", "4i", 0, 0, 0.4507], ["Ga", "4j", 0.5, 0, 0.1977]], "relaxed_in": "r²SCAN", "starting_structure": "a calculated one from the Alexandria database"}, "values": {"mean_charges_e": {"La": 1.56, "Pd": -0.94, "Ga": -0.23}, "charges_of_unlike_sites_e": {"La1": 1.51, "La2": 1.58, "Pd1": -0.75, "Pd2": -1.13, "Ga1": -0.55, "Ga2": 0.09}, "mean_basin_volumes_Å3": {"La": 22.6, "Pd": 23.0, "Ga": 19.2}}, "ground_state": {"method": "r²SCAN", "program": "our DFT code", "energy_above_hull_meV_per_atom": 17, "magnetic_order": "none"}, "notes_on_the_results": {"notes": ["The remaining notes are on the crystal's structure and ground state.", "The crystal lies 17 meV per atom above another structure of this formula, one built by analogy with a form of La₃Pd₄Al₄, in space group Immm too but with its atoms arranged differently."]}, "run_times": {"this_property": ["Our DFT code, r²SCAN single point with Bader charges (11 atoms, 400 k-points): 68 s on 4 vCPUs (Intel Xeon)."]}}